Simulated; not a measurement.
{"formula": "AgSe3", "space_group": "I4/mmm", "property": "electric field gradients and quadrupole couplings", "method": {"name": "r²SCAN", "program": "dft", "known_error": "In our tests on 74 crystals, 83 quadrupole couplings of various elements lay typically 10% from the measured ones, and within 25% four times in five, though small ones can be far off."}, "notes": ["The gradients are for atoms at rest. Vzz is the tensor's principal value of largest size. A site's number counts its element's sites in the structure's order."], "caution": "Some of these results are doubtful; see the notes after them.", "values": {"sites": {"Ag": {"Vzz_1e21_V_per_m2": null}, "Se1": {"Vzz_1e21_V_per_m2": -29.5, "asymmetry": 0.0, "Vzz_axis": "along c (towards a neighbouring Ag)"}, "Se2": {"Vzz_1e21_V_per_m2": -27.6, "asymmetry": 0.02, "Vzz_axis": "at right angles to c (towards a neighbouring Ag)"}}}, "structure": {"cell": {"a": 5.512, "c": 5.589}, "sites": [["Ag", "2a", 0, 0, 0], ["Se", "2b", 0, 0, 0.5], ["Se", "4c", 0, 0.5, 0]], "relaxed_in": "r²SCAN", "starting_structure": "a calculated one from the Alexandria database"}, "ground_state": {"method": "r²SCAN", "program": "dft", "energy_above_hull_meV_per_atom": 102, "magnetic_order": "none"}, "notes_on_the_results": {"notes": ["In 10²¹ V/m², Vzz comes out as +0.19 (asymmetry 0.00) at Ag. That isn't given as a value, since it changes much with the k-points.", "At Se1, a coarser mesh of k-points changes the gradient by 6%.", "At Se2, a coarser mesh of k-points changes the gradient by 6%.", "By Löwdin's projections, Se1's p orbital along the axis of Vzz holds 1.69 electrons, and the two across it 1.26 each on average; Se2's p orbital along the axis of Vzz holds 1.67 electrons, and the two across it 1.28 each on average. These counts move charge from anions to cations, so they compare only between sites with like neighbours, and to about 0.03 electron. In our tests such counts followed large changes of a gradient, but not always those of about 10%.", "The remaining notes are on the crystal's structure and ground state.", "The crystal's structure is within 0.1 Å of space group Im-3m."]}, "run_times": {"this_property": ["r²SCAN single point with electric field gradients (4 atoms, 23×23×23 k-mesh): 19 s on 16 vCPUs (Intel Xeon).", "r²SCAN single point with electric field gradients (4 atoms, 17×17×17 k-mesh): 28 s on 4 vCPUs (Intel Xeon).", "r²SCAN single point (4 atoms, 2,304 k-points): 23 s on 4 vCPUs (Intel Xeon).", "Together these used 8.5 vCPU-minutes."]}}